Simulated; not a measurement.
{"formula": "Y2O3", "space_group": "Ia-3", "property": "point defect", "of": {"defect": "In on Y's site", "site": ["Y", "8a", 0, 0, 0]}, "method": {"name": "r²SCAN supercell at one k-point, searched from several starting structures in PBEsol, corrected for its size, and set against HSE06's band edges, with the energies of the states that are stable or nearly so from a larger supercell of 160 atoms", "program": "VASP 6.6.1, with our DFT code for the band edges and the permittivity, and pydefect 0.10.1 for the correction", "known_error": "This sort of defect wasn't checked systematically, but donors' levels deeper than 0.1 eV were 0.4 eV from measured ones on average, and anion vacancies' 0.6 eV; formation energies were 0.5 eV off for Schottky and Frenkel pairs, nearly all in halides, and a like calculation of neutral oxygen vacancies was 0.8 eV off; those tests had no larger supercell."}, "notes": ["An electron that might trap itself beside it wasn't sought. Only the nearest neighbours are listed, so longer bonds may be left out. An element's sites are numbered in the order in which the structure lists them. HSE06 often makes so wide a gap too narrow, by a few tenths of an eV or, in the widest, by over 2 eV, so levels may lie further from one edge or both than is given, and one just inside the true gap may be missed. The edges' error also passes into the formation energies of charged states, and of those with a shallow or localised carrier.", "The remaining notes are on the crystal's structure and ground state.", "The gap in r²SCAN is typically 20 to 30% too narrow, by our tests."], "caution": "Some of these results are doubtful; see the notes after them.", "structure": {"cell": {"a": 10.61}, "sites": [["Y", "8a", 0, 0, 0], ["Y", "24d", 0.2826, 0, 0.25], ["O", "48e", 0.0983, 0.1408, 0.6299]], "relaxed_in": "r²SCAN", "starting_structure": "a measured one from the Crystallography Open Database"}, "values": {"host_band_gap_eV": 5.65, "stable_charges": [0, -2], "transition_levels": [{"charges": "0/-2", "above_valence_band_eV": 4.81, "below_conduction_band_eV": 0.84}], "formation_energy_with_fermi_level_at_valence_band_top_eV": {"0": 0.37, "-1": 5.55, "-2": 9.99}, "formation_energy_with_fermi_level_in_mid_gap_eV": 0.37, "growth_for_these_energies": {"favours_the_defect": "most", "chemical_potentials_from_elements_at_0_K_eV": {"In": -2.98, "Y": -8.03}, "in_equilibrium_with": ["solid In₂O₃ from the Materials Project"]}, "capture_of_a_carrier": {"charge_before": -2, "captures": "hole", "zero_phonon_line_eV": 4.44, "relaxation_energy_eV": 1.35, "mean_phonon_energy_meV": 43, "huang_rhys_factor": 31.4, "classical_barrier_to_nonradiative_capture_eV": 1.76, "emission_peak_if_radiative_eV": 3.09, "emission_width_at_300_K_eV": 0.69}}, "ground_state": {"method": "r²SCAN", "program": "our DFT code", "energy_above_hull_meV_per_atom": 0, "magnetic_order": "none"}, "notes_on_the_results": {"notes": ["Charges from +2 to −2 were calculated, in a supercell of 80 atoms whose images lie 10.6 Å apart. There, at one mean-value k-point, away from Γ, VASP relaxed 46 defect structures with PBEsol, and then, with r²SCAN, the best at each charge that the defect held. A relaxation stops, often at its first step in the second functional, once it is predicted to gain under 4 meV more in the first or 8 meV in the second, and that gain is counted. One that runs out of steps may have up to 50 meV left. The size correction (after Kumagai and Oba) uses a static permittivity of 12.8. Each of two sites of Y had its own search through the charges. The numbers here are for the site Y1, on which the defect costs least in r²SCAN, to within 0.1 eV, in mid-gap.", "Aligned by the mean electrostatic potential, HSE06's valence-band top lies 0.74 eV below r²SCAN's, and its conduction-band bottom 0.24 eV above r²SCAN's, whose gap is 4.67 eV with the supercell's settings. Unless it is said below, a deep level stays put while those edges move, so its depth changes by that edge's shift.", "With r²SCAN, VASP also relaxed the states that are stable or nearly so in a larger supercell, of 160 atoms whose images lie 15.0 Å apart, and corrected them likewise. That changed their energies by −0.01 eV at +1 with the hole trapped, 0.00 eV at 0, −0.02 eV at −1 and −0.08 eV at −2. The results include those changes, while the structures, the relaxation that follows a capture and any other state's energy are the first cell's. Counting from the valence-band top, the first cell alone gave (+1/0) at 0.59 eV; (0/−2) at 4.85 eV. Not all of that is settled.", "The level (0/−2) takes more than one electron at once (negative U), and there the charge −1 lies 0.36 eV higher.", "At a charge of 0, it has 6 O at 2.23 Å, where Y had 6 O at 2.28 Å. At a charge of −2, it has 6 O at 2.61 Å, where Y had 6 O at 2.28 Å, and lies 0.3 Å off the site. At a charge of +1 the defect has the localised hole. 65% of its orbital is on one O, with 10% on another O nearby. The first O's bond to In, of 2.23 Å, lengthens by 0.06 Å, and its 3 bonds to Y, of 2.25 to 2.34 Å, lengthen by between 0.07 and 0.27 Å. The O moves 0.19 Å relative to those neighbours.", "At a charge of +2 it or the atoms near it can rearrange, but the best such structure that was found misses being stable by 0.38 eV where it comes nearest: it has 6 O at 2.09 to 2.23 Å, where Y had 6 O at 2.28 Å, and lies 0.4 Å off the site, and 2 O atoms have moved 0.6 to 0.7 Å off their sites, and two O have formed a bond of 1.58 Å.", "At a charge of −2 the defect can capture a hole from the valence-band top, which frees 4.44 eV. The atoms then move, by 4.3 amu^½ Å in mass-weighted distance, and give 1.35 eV to phonons, so the emission peaks at 3.09 eV. Of that relaxation, 0.34 eV is the correction for the cell's size, mostly for the ions' polarisation beyond it. The motion and its forces are only those within the cell. By the forces that set off that motion, the phonons' mean energy is 43 meV, and so the Huang–Rhys factor is 31. That makes the band 0.57 eV wide at half its height in the cold, and 0.69 eV at 300 K. The two states' parabolas cross 1.8 eV up, which is the classical barrier to capture without light. Any error in HSE06's gap passes into these energies. This capture is at the level (−1/−2), 4.44 eV above the valence-band top and 1.21 eV below the conduction-band bottom. That isn't among the levels above, since the state at a charge of −1 misses being stable by 0.36 eV where it comes nearest. In that state, with one unpaired electron and 47% of the atoms' spin on one In, it has 6 O at 2.39 Å, where Y had 6 O at 2.28 Å. Stiff modes rule the phonons' mean energy, so the Huang–Rhys factor is a lower bound. The hole is taken from its band's edge, though by this method it first traps itself in this crystal, by 0.51 eV, which would lower the zero-phonon line by as much. In our tests in GaN, this method's emission peaks were 0.15 to 0.9 eV too low.", "The levels on the other site are only for information, and are from r²SCAN's energies in the first supercell, counted from HSE06's valence-band top. On Y2 it costs 0.08 eV more in mid-gap, and has (+2/+1) unsettled at 0.14 eV; (+1/0) at 0.75 eV; (0/−2) at 4.98 eV.", "A hole traps itself beside it by 0.60 eV, and in the perfect crystal by 0.51 eV, so the defect hardly binds it, and the energy and levels at a charge of +1 aren't counted.", "These numbers aren't settled, and are only for information. With the Fermi level at the valence-band top, the formation energy came out at 0.15 eV at a charge of +2 and −0.23 eV at +1. A localised carrier's energy is from an orbital of the distorted cell without it, and moves with its band edge from r²SCAN to HSE06. Counted from the valence-band top, the runs put the level (+1/0) at 0.60 eV.", "O₂ is taken as no richer than at 1000 K and 1 bar, and all else is at 0 K. With the Fermi level less than 0.66 eV below the conduction-band bottom its energy is below zero, so it would form until it had pushed the Fermi level back.", "This defect has settled charges or levels only in r²SCAN, so no other functional confirms them. The defect wasn't calculated in DD-RSH-CAM.", "Across a series of dopants on Y's site in this crystal, r²SCAN, HSE06 and DD-RSH-CAM mostly agree on the trend of the levels that all three give as values. Among 10 dopants, 11 pairs of those levels have the same charges and lie at least 5% of the gap apart in some functional, and all three put 9 of these pairs in the same order. That leaves out any level that one of them doesn't settle, on which they may agree less. On whether a dopant can turn positive, negative, both or neither anywhere in the gap, they agree for 6 of the 8 whose stable charges all three give.", "The remaining notes are on the crystal's structure and ground state.", "Only estimates put some other structures of this formula higher, so one may still be lower. They rest partly on a stored DFT result in ABINIT's r²SCAN, shifted by a fit to the scale of our DFT code's r²SCAN, and partly on structures that a learned potential relaxed, and DFT didn't."]}, "run_times": {"this_property": ["Our DFT code, r²SCAN single point (40 atoms, 3×3×3 k-mesh): 11 s on 4 vCPUs (Intel Xeon 6975P-C).", "Our DFT code, HSE06 single point with band energies (40 atoms, 2×2×2 k-mesh, bands at 2 k-points): 1.7 min on 16 vCPUs (AMD EPYC).", "Our DFT code, r²SCAN single point with band energies (40 atoms, 32 k-points, bands at 4 k-points): 79 s on 4 vCPUs (AMD EPYC 7R43).", "Our DFT code, r²SCAN DFPT Γ-point phonons, permittivity and Born charges with their ground state (40 atoms, 3×3×3 k-mesh, further k-points of its own for the field's response): 6 s on one H100 GPU.", "pydefect, finite-size charge corrections, 61 runs: 2 to 6 s each on 4 vCPUs (AMD EPYC), summing to 2.5 min.", "Its runs, timed or not, include those on the perfect crystal, and any on an element, but not those behind its hull of competing phases."]}}